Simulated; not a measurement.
{"formula": "Cs4NpO5", "space_group": "I4/m", "property": "effective masses", "method": {"name": "r²SCAN+rVV10 without spin–orbit coupling or phonons, as the bare bands' conductivity masses, averaged over each edge's carriers at 300 K", "program": "The DFT code and BoltzTraP2 26.3.1"}, "notes": ["A carrier's mass is the harmonic mean over directions.", "The distance to the next band is the least at one k-point, among the states within 0.1 eV of the edge.", "The masses are averaged over magnetic domains.", "The moments are held in their order, which a real crystal may have lost at 300 K. Another order, even of nearly the same energy, can halve or double a heavy mass.", "Values are capped at 50 mₑ. A heavier mass is only rough, and the interpolation's noise can make it far too light.", "In reality an actinide's 5f bands are much changed by spin–orbit coupling and by correlation, which are left out, so the figures for any edge that is made of them are only a rough guide.", "The remaining notes are on the crystal's structure and ground state.", "A partly filled 5f shell has several states in r²SCAN, and a calculation can end in one that is up to 0.1 eV per atom above the lowest, with another gap and another ranking of the magnetic orders.", "The ground state's moments on neptunium are the spins alone, without the orbital moments that spin–orbit coupling brings. The real moments on neptunium, and their order, may be quite different, or they may vanish.", "r²SCAN puts the filled 5f levels of neptunium too high and the empty ones too low, so the real gap may be much wider than r²SCAN's, as it was by 1.5 to 2 eV in our tests of three dioxides.", "With spin–orbit coupling a gap in r²SCAN+rVV10 is usually too narrow, so it needn't be nearer the real one than the gap without.", "r²SCAN+rVV10 can choose the wrong magnetic order, or give one to a crystal that really has none."], "caution": "Some of these results are doubtful; see the notes after them.", "values": {"electron_mass_mₑ": 0.94, "electron_masses_by_direction_mₑ": {"in the ab plane": 1.1, "along c": 0.73}, "electron_density_of_states_mass_mₑ": 0.9, "effective_density_of_conduction_states_at_300_K_per_cm3": 2.1e+19, "distance_to_the_next_conduction_band_of_its_spin_eV": 0.15, "hole_mass_mₑ": "over 50", "hole_masses_by_direction_mₑ": {"in the ab plane": "over 50", "along c": "over 50"}, "hole_density_of_states_mass_mₑ": 28, "effective_density_of_valence_states_at_300_K_per_cm3": 3.6e+21, "distance_to_the_next_valence_band_of_its_spin_eV": 0.68}, "structure": {"cell": {"a": 10.504, "c": 4.438}, "sites": [["Cs", "8h", 0.2289, 0.4181, 0], ["Np", "2a", 0, 0, 0], ["O", "2b", 0, 0, 0.5], ["O", "8h", 0.0921, 0.1684, 0]], "relaxed_in": "r²SCAN+rVV10", "starting_structure": "a guess, made by putting other elements into another crystal's structure, and relaxing or resizing it with learned potentials"}, "ground_state": {"method": "r²SCAN+rVV10", "program": "dft", "energy_above_hull_meV_per_atom": 0, "magnetic_order": "antiferromagnetic"}, "notes_on_the_results": {"notes": ["Holes: 3900 mₑ in the ab plane and 1000 along c, with a harmonic mean of 2000. Their density-of-states mass, with all bands and valleys, is 27.5 mₑ. At the edge's own wavevector, the next band of its spin lies 0.68 eV lower. Among the states within 0.1 eV of the edge, that vertical distance is no smaller.", "HSE06 puts a band edge in another valley, so the masses may differ from these.", "The gap of these bands, 1.82 eV, is well under HSE06's, 3.47, so their edges may be other states than the real ones, or have other shapes.", "The magnetic cell is twice as large as the crystal's primitive cell. That folds the bands, so the next band can be the same one, brought from another wavevector.", "The remaining notes are on the crystal's structure and ground state.", "Only estimates put some other structures of this formula higher, so one may still be lower. They rest partly on a stored DFT result in the DFT code's r²SCAN, shifted by a fit to the scale of the DFT code's r²SCAN+rVV10, and partly on a structure that a learned potential relaxed, and DFT didn't."], "on_the_method": {"known_error": "We have no test on magnets or on bands as narrow as its holes', whose masses depend strongly on the functional, and whose real carriers often hop as small polarons."}}, "run_times": {"this_property": ["r²SCAN+rVV10 single point with band energies, 6 runs (20 atoms, 96 k-points, spin-polarised): from 70 s (bands at 1 k-point) to 9.1 min (bands at 235 k-points) on 16 vCPUs (Intel Xeon), summing to 24 min.", "BoltzTraP2, band interpolation and Boltzmann transport (20 atoms, 10 bands, 439 irreducible k-points): 9 s on 4 vCPUs (Intel Xeon).", "Together these used 6.3 vCPU-hours."]}}